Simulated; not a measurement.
{"formula": "SrPd2Ag", "space_group": "R-3m", "property": "optical response and colour of a metal", "method": {"name": "r²SCAN", "program": "dft", "known_error": "In our tests on 21 metals, its reflectance near 633 nm missed the measured one by 4 percentage points in the median, but by 19 to 28 in copper, TiN and AuAl₂, and in an earlier test by 38 in VN."}, "notes": ["The spectrum is that of independent particles, without local fields or spin–orbit coupling. The free electrons' damping isn't calculated, but taken as 0.1 eV. The transitions between bands are smeared by 0.1 eV, and their lifetimes, which would smooth peaks and dips, are left out.", "A reflectance is a flat surface's at normal incidence, and the colour is that of its mirror reflection in daylight. They and ε are means over polarisations. The film is free-standing and has that mean ε, and the sunlight is AM1.5G. The sphere is far smaller than the wavelength, and a value for a range is a mean over photon energy.", "r²SCAN puts the filled d bands of Ag too high, so any transitions from them begin too low, in a true metal by some tenths of an eV.", "The lowest plasmon is taken as the first energy at which ε₁ rises through zero with an ε₂ under 2, or under 5 if that zero is sharp. The strongest peak of energy loss can lie far higher."], "values": {"unscreened_plasma_energy_of_free_electrons_eV": 3.43, "polarisation_of_plasmon_and_onset": "none, as they are those of the mean ε", "lowest_plasmon_eV": 7.14, "interband_onset_eV": null, "reflectance_percent": {"450 nm": 53, "550 nm": 56, "633 nm": 58, "650 nm": 58}, "permittivity_at_633_nm": {"ε1": -3.4, "ε2": 21}, "interband_ε2": {"0.5 eV": 36, "0.75 eV": 19, "1 eV": 17, "1.25 eV": 26, "1.5 eV": 24, "2 eV": 20, "3 eV": 9.6, "5 eV": 4.4}, "plasmonic_quality_−ε1/ε2_at_633_nm": 0.16, "colour_CIELAB": {"L*": 80, "a*": 1, "b*": 4, "C*": 4}, "sunlight_absorbed_by_an_opaque_piece_percent": 45, "daylight_through_a_10_nm_film_percent": 26, "width_of_hyperbolic_range_eV": 0.0, "absorption_of_a_small_sphere_in_water_um2_per_um3": {"400 to 700 nm": 20, "700 to 1350 nm": 5.3}, "mean_interband_ε2_from_800_to_2500_nm": 22}, "structure": {"cell": {"a": 5.599, "c": 26.837}, "sites": [["Sr", "3a", 0, 0, 0], ["Sr", "6c", 0, 0, 0.1378], ["Pd", "18h", 0.1651, 0.8349, 0.2496], ["Ag", "3b", 0, 0, 0.5], ["Ag", "6c", 0, 0, 0.3334]], "relaxed_in": "r²SCAN", "starting_structure": "a guess, made by putting other elements into another crystal's structure, and relaxing or resizing it with learned potentials"}, "ground_state": {"method": "r²SCAN", "program": "dft", "energy_above_hull_meV_per_atom": 1, "magnetic_order": "none"}, "notes_on_the_results": {"notes": ["The free electrons' plasma energy is 3.43 eV (3.4 across c and 3.5 along c). The mean ε₁ first rises through zero at 0.87 eV, but with an ε₂ of 18 that is too damped to count as a plasmon. The lowest zero that is sharp, or has little loss, is the plasmon at 7.14 eV. By axis, the lowest plasmons are: none under 8 eV (a zero at 0.85 eV is too damped) across c and 7.36 eV (a zero at 0.91 eV is too damped) along c.", "Up to 8 eV, the mean ε₂ of the transitions between bands has a local peak of 25 at 1.3 eV. It is already over 1 at 0.3 eV, the lowest energy that is looked at, so no onset is given. A clear window, in which it stays under 1 just above the plasmon, is looked for only where the plasmon lies under 5 eV.", "The absorption of a small sphere of it in water has no strong, clear peak between 0.5 and 5 eV, but rises to 83 μm² per μm³ by 5 eV. The sphere's plasmon needs ε₁ near −3.5 and a small ε₂.", "From 7.05 eV to 7.36 eV, ε₁ is negative for one polarisation and positive for another. But to count as hyperbolic it has to be larger in size than ε₂ in both, and no such range is 0.05 eV wide. Within that stretch it comes nearest at 7.21 eV, where ε is 0.34 + 2.3i across c and −0.25 + 1.5i along c."]}, "run_times": {"this_property": ["r²SCAN single point with independent-particle optics (12 atoms, 256 k-points, 213 bands, k·p interpolation between the k-points): 2.6 min on 4 vCPUs (AMD EPYC)."]}}